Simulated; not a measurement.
{"formula": "Ag4Ge2Te5", "space_group": "R-3m", "property": "plasma frequency and Fermi velocity", "method": {"name": "r²SCAN+rVV10", "program": "The DFT code and BoltzTraP2 26.3.1", "known_error": "In our tests on 28 metals, its plasma frequencies missed the measured ones by 13% in the median and were mostly too high, most of all in the magnets Fe and FeSn, at 1.7 and 2.6 times the measured."}, "notes": ["BoltzTraP2 interpolated the bands from 1403 irreducible k-points. The sums over the Fermi surface are at 300 K, without spin–orbit coupling. The plasma frequency is Drude's, unscreened. All electrons are taken to have one mean free path λ, which isn't calculated. Correlations that make electrons heavier are left out."], "structure": {"cell": {"a": 4.239, "c": 57.159}, "sites": [["Ag", "6c", 0, 0, 0.0832], ["Ag", "6c", 0, 0, 0.1809], ["Ge", "6c", 0, 0, 0.3629], ["Te", "3a", 0, 0, 0], ["Te", "6c", 0, 0, 0.1304], ["Te", "6c", 0, 0, 0.2746]], "relaxed_in": "r²SCAN+rVV10", "starting_structure": "a calculated one from the Alexandria database"}, "values": {"plasma_frequency_eV": 2.55, "rms_fermi_velocity_1e5_m_per_s": 3.9, "resistivity_times_mean_free_path_1e-16_ohm_m2": 32.3, "lowest_plasma_frequency_eV": 1.38, "highest_plasma_frequency_eV": 2.96, "resistivity_times_mean_free_path_along_best_axis_1e-16_ohm_m2": 24.5, "resistivity_times_mean_free_path_along_worst_axis_1e-16_ohm_m2": 87.9}, "ground_state": {"method": "r²SCAN+rVV10", "program": "dft", "energy_above_hull_meV_per_atom": 89, "magnetic_order": "none"}, "notes_on_the_results": {"notes": ["The plasma frequency is 2.96 eV in the ab plane and 1.38 along c, with a root mean square of 2.55. On their own k-mesh, these sums have 0.44 states per eV and atom at the Fermi level.", "The resistivity times λ is 24.5 × 10⁻¹⁶ Ω m² in the ab plane and 87.9 along c, with a harmonic mean of 32.3."]}, "run_times": {"this_property": ["r²SCAN+rVV10 single point with band energies, 8 runs (11 atoms, 196 k-points): from 10 s (bands at 111 k-points) to 76 s (bands at 320 k-points) on 16 vCPUs, summing to 5.3 min.", "BoltzTraP2, band interpolation and Boltzmann transport, 4 runs (11 atoms, 6 bands): from 2 s (32 irreducible k-points) to 11 s (1,403 irreducible k-points) on 4 vCPUs (AMD EPYC), summing to 20 s.", "Together these used 86 vCPU-minutes."]}}